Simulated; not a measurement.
{"formula": "CaSiO3", "space_group": "Imma", "property": "orbital make-up of the electronic states", "method": {"name": "r²SCAN, with Löwdin's projections of the states", "program": "our DFT code", "known_error": "In our tests on 61 crystals, our DFT code and VASP agreed within 0.05 eV on a centre and 1 point on a share nine times in ten, but another choice of orbitals often changes a share by 10 to 60% of itself, and typically moves a centre by 0.1 eV, or by 0.3 for an early metal's d and 0.7 for a metal's p."}, "notes": ["Our DFT code projects the states on free atoms' orbitals, made orthogonal by Löwdin's method, and our own script averages over energy, so counts and shares are approximate.", "A shell's centre is the mean energy of the middle 80% of its filled states, over all its element's atoms, and its marks are the means around their 10% and 90% points. Its count includes its share of the bonds, so a formally empty shell has one too.", "What a shell has below the lowest energy that is counted, as in the 2s bands of N, O and F, is left out, so its count can be short.", "Energies are from the valence-band top, and states are counted down to −12 eV. A shell may have gaps between its marks, so its centre is a mean and needn't be a level. Weight in a distant band can pull a mark far out, and the centre too.", "The shares of the highest filled and the lowest empty state are means over any states that are degenerate with them. Those within 0.3 eV can differ, since a flatter band nearby can outweigh that state.", "The empty d shell of Ca is projected on for the shares, and not for the counts.", "The d shell of Ca is wide enough to take in part of the neighbours' states, so its weight in the filled states can be too high.", "The remaining notes are on the crystal's structure and ground state.", "The gap in r²SCAN is typically 20 to 30% too narrow, by our tests."], "caution": "Some of these results are doubtful; see the notes after them.", "structure": {"cell": {"a": 5.05, "b": 7.124, "c": 5.062}, "sites": [["Ca", "4e", 0, 0.25, 0.5005], ["Si", "4a", 0, 0, 0], ["O", "4e", 0, 0.25, 0.0295], ["O", "8g", 0.25, 0.515, 0.25]], "relaxed_in": "r²SCAN", "starting_structure": "a guess, made by putting other elements into a known structure and scaling its cell"}, "values": {"filled_shells": {"Si 3p": {"electrons_per_atom": 0.9, "centre_eV": -6.43, "lower_mark_eV": -8.6, "upper_mark_eV": -3.8}, "O 2p": {"electrons_per_atom": 5.2, "centre_eV": -3.24, "lower_mark_eV": -7.2, "upper_mark_eV": -0.9}}, "shares_within_0.3_eV_of_the_valence_band_top_percent": {"O 2p": 97, "Ca 3d": 2, "the rest": 1}, "shares_within_0.3_eV_of_the_conduction_band_bottom_percent": {"O 2p": 3, "Ca 3d": 1, "Si 3p": 1, "the rest": 94}, "shares_of_the_highest_filled_state_percent": {"O 2p": 99, "Ca 3d": 1, "the rest": 1}, "shares_of_the_lowest_empty_state_percent": {"O 2p": 2, "Ca 3d": 1, "the rest": 97}}, "ground_state": {"method": "r²SCAN", "program": "our DFT code", "energy_above_hull_meV_per_atom": 194, "magnetic_order": "none"}, "notes_on_the_results": {"notes": ["The rest of the states lies in shells that aren't named, such as most elements' outer s, or in no orbital, as between the atoms. At the conduction-band bottom it is so large that the named shells are a poor description. Most metals' empty p shells aren't projected on, so their neighbours' counts and shares take in part of that weight.", "The remaining notes are on the crystal's structure and ground state.", "The crystal's relaxation began in space group Pnma with 20 atoms in the primitive cell, and ended within 0.03 Å of the higher symmetry of space group Imma.", "The crystal lies 194 meV per atom above another structure of this formula, a measured one (COD 9005777) in space group P-1."]}, "run_times": {"this_property": ["Our DFT code, r²SCAN single point with density of states, 2 runs (10 atoms, 7×7×7 k-mesh, 16×16×16 k-mesh for the density of states): 14 to 16 s each on 16 vCPUs (AMD EPYC).", "Of these, the runs added for the analysis of the shells (methods run: r²SCAN) used 3.7 vCPU-minutes.", "Of these, the runs added for the analysis of the band edges (methods run: r²SCAN) used 4.3 vCPU-minutes.", "A calculation may also rest on runs that weren't added for it."]}}